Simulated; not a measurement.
{"formula": "Bi2Te3", "space_group": "R3m", "property": "Pockels effect", "method": {"name": "r²SCAN perturbation theory for χ⁽²⁾, the Raman tensors and the Born charges, and r²SCAN+rVV10 finite displacements for the vibrations at Γ, in a clamped cell at 0 K and at low optical frequency", "program": "The DFT code, with our own scripts for combining those by Veithen, Gonze and Ghosez's formula", "known_error": "The error of these figures isn't known, since our tests against measurement counted no such run."}, "notes": ["If spin–orbit coupling, which this response leaves out, makes the real gap narrower than r²SCAN's is without it, the electrons' response is probably larger, and if it closes or inverts the gap these values don't hold.", "Where a cation has a lone pair, as Pb, Bi and Sn can, r²SCAN can greatly overstate the polar distortion, as it did in PbTiO₃ and Sn₂P₂S₆.", "The remaining notes are on the crystal's structure and ground state.", "The ground state's two gaps alone don't show whether spin–orbit coupling has inverted the bands.", "Without spin–orbit coupling, the gap in r²SCAN+rVV10 of a compound of Pb, Bi or Po can be far wider than the real one, as it is in PbTe and Bi₂Te₃.", "With spin–orbit coupling a gap in r²SCAN+rVV10 is usually too narrow, unless the bands are inverted, so it needn't be nearer the real one than the gap without."], "caution": "Some of these results are doubtful; see the notes after them.", "structure": {"cell": {"a": 4.371, "c": 32.132}, "sites": [["Bi", "3a", 0, 0, 0], ["Bi", "3a", 0, 0, 0.13], ["Te", "3a", 0, 0, 0.2799], ["Te", "3a", 0, 0, 0.5169], ["Te", "3a", 0, 0, 0.7318]], "relaxed_in": "r²SCAN+rVV10", "starting_structure": "a calculated one from the Alexandria database"}, "values": {"largest_r_pm_per_V": null, "largest_n3r_pm_per_V": null, "largest_n3r_over_the_permittivity_along_the_field_pm_per_V": null}, "ground_state": {"method": "r²SCAN+rVV10", "program": "dft", "energy_above_hull_meV_per_atom": 10, "magnetic_order": "none"}, "notes_on_the_results": {"notes": ["This run failed a check, so its figures are only in these notes, as calculated, and aren't given as values. In r²SCAN+rVV10 the least direct gap is only 0.58 eV, under our limit of 0.7 eV, below which a response of third order depends strongly on the gap, and may not be converged.", "The electrons' response keeps r²SCAN's own gap, which is about 0.6 eV on its k-mesh, though a mesh can miss the band edges. The cell is clamped, as above its acoustic resonances, so the part that a piezoelectric strain adds is left out.", "r in pm/V, with its electrons' and its ions' parts in brackets, and x along a and z along c: r₂₂ = +8.55 (+0.78, +7.76), r₃₃ = +3.77 (+2.03, +1.74), r₁₃ = +0.44 (+0.10, +0.34), r₅₁ = +0.20 (+0.14, +0.06), and symmetry gives the rest.", "The largest coefficient for any polarisation of the light and direction of the field is 8.56 pm/V, for light polarised along a and a field at θ = 87° from z and φ = −90° from x. The clamped permittivity along that field is 50.9.", "Of that coefficient, taken as positive, the electrons give +0.79 pm/V and the ions +7.77. The ions' largest part comes from the vibration at 77 cm⁻¹ (+7.44 pm/V, with its kinetic energy 64% on Te and 36% on Bi).", "The electrons' refractive index n at low frequency is 4.567 for light polarised across c and 3.895 along it. A field E changes the refractive index n by −n³rE/2.", "The product n³r reaches 815 pm/V, for about the same light and field as r.", "The ratio of n³r to the clamped permittivity along the field reaches 17.2 pm/V, for light polarised along a and a field at θ = 45° from z and φ = −90° from x. There n is 4.567, the clamped permittivity is 35.3, and r is 6.37 pm/V, of which the electrons give +0.63 pm/V and the ions +5.75. The ions' largest part comes from the vibration at 77 cm⁻¹ (+5.28 pm/V, with its kinetic energy 64% on Te and 36% on Bi).", "The remaining notes are on the crystal's structure and ground state.", "The crystal lies 10 meV per atom above another structure of this formula, a measured one (COD 9012064) in space group R-3m."]}, "run_times": {"this_property": ["r²SCAN DFPT Raman tensors and χ⁽²⁾ with their ground state (5 atoms, 64 k-points, 392-point k-mesh for the density and further k-points of its own for the field's response): 6.4 min on 16 vCPUs (AMD EPYC).", "r²SCAN+rVV10 finite-difference Γ-point phonons with their ground state (5 atoms, 338 k-points): 49 s on 16 vCPUs (AMD EPYC).", "r²SCAN DFPT permittivity and Born charges with their ground state (5 atoms, 338 k-points, further k-points of its own for the field's response): 47 s on 16 vCPUs (AMD EPYC).", "Together these used 2.1 vCPU-hours."]}}